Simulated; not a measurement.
{"stack_from_the_bottom_up": "Mo(110) | about 55 O atoms per nm² | Mo(110)", "subject": "The electrical resistance and the adhesion of a join that holds foreign atoms, such as an etch, a precursor or the air leaves, as at the floor of a via in a chip's wiring.", "series": ["O between two crystals of Mo(110) (what changes is its amount)"], "method": {"structure": "Plane-wave PAW r²SCAN in our DFT code, at 0 K, with a smooth cutoff centred on 540 eV and no spin–orbit coupling. The slab has 120 atoms and 56 Å², with vacuum beyond it and a dipole correction. Its crystals share one plane lattice, at which each bulk was relaxed along the normal. Each lead's outer planes keep that bulk's spacing, and the upper ones move as one block. The rest was relaxed with 14 k-points in the plane and 0.2 eV of Gaussian smearing, with spin. The candidate forms were ranked without spin, and only the lowest few were tried with it.", "search": "The learned potentials PET-MAD-XS and PET-MAD proposed forms, in 2,745 relaxations and short anneals. Those varied each crystal's translation and twin, the foreign atoms' places, and the number of each lead's atoms at its face (by whole formula units), which come from or go to its bulk. The first, independent searches ended 0.14, 0.18, 0.25 and 0.52 J/m² over PET-MAD's lowest, and others went on from their forms, so a lower one may well exist. r²SCAN relaxed 12 forms, and the lowest that kept both leads' crystals whole is given. The faces, their orientation and the repeat were chosen, and the foreign atoms were kept at the join and from forming a gas's molecules, so their loss wasn't tried.", "resistance": "Landauer transmission at zero bias between two semi-infinite perfect crystals, from plane-wave PAW DFT in our DFT code, in r²SCAN, PBEsol and LDA, all on one structure. The junction's potential comes from a slab of 200 atoms, with about 15 Å or more of each crystal, k-points that span 38 Å or more, a Gaussian smearing of 0.1 eV and no search for lower electronic states. Each crystal's potential comes from a bulk run of its own. The plane waves fade out smoothly around 540 eV in r²SCAN, 510 eV in PBEsol and 540 eV in LDA. The conductance per area, G, is averaged over the electrons' energies at 300 K, with the atoms at rest, and is summed over 100 inequivalent k-points in r²SCAN, on a fixed mesh of 14×14. With G₁ and G₂ the perfect crystals' ballistic conductances, the specific resistance is 1/G − (1/G₁ + 1/G₂)/2, a formula that takes the arriving electrons' directions to be randomised. G is both spins' sum, as if they mixed freely in the crystals. 1 fΩ m² is 10⁻¹⁵ Ω m².", "adhesion": "The work of separation is the least that was found for a cut at the join, with the foreign atoms free to take any place on either face, so a fast crack may need more. The leads' atoms only relax after each such move, though that can rebuild a face. None comes from or goes to the bulk on parting, so the faces keep any vacancies of the join. The potentials relaxed 759 partings, and r²SCAN their best 6. Those came from two independent searches, whose works differed by 0.03 J/m² (1.9%). They tried other places for the foreign atoms only in cuts that ran among them or within about a plane of the nearest, though then from any depth, and only relaxed the other cuts. Each half keeps the stack's plane lattice, and was shaken and relaxed by r²SCAN, with no other search for reconstructions. The energies are single points with 32 k-points and 0.15 eV of smearing, extrapolated to none, each with a search for lower electronic states, which tries other magnetic orders in r²SCAN only. PBEsol and RPBE use r²SCAN's structures, scaled evenly to their own mean volume of the two leads."}, "checks_and_errors": {"resistance": "This method missed its lab check. On sharp joins of 27 pairs of elemental metals, the main method differed from the resistances measured in cold, mostly sputtered multilayers by a factor of 1.8 on average, with 16 too high, and several off by over threefold. A magnet counted by a quarter of the sum of its two spins' resistances. Without the 4 pairs that mix most in those samples the mean factor was 1.6. Where two pairs' measurements differ by over 75%, it ordered them rightly 83% of the time. Through a layer of h-BN it was many orders of magnitude under the one measurement, whose transferred sheet may not have been in clean contact. We found no usable measurement for a conducting liner, a residue or a compound's join. As a second code, SIESTA with TBtrans repeated 88 of our smaller junctions in PBEsol, on the same structures and by the same formula. Of those, 53 had a liner or residue, and 81 were drawn at random. It gave no result on 2 more. It hadn't finished 2 more. Our DFT code's whole resistance differed from SIESTA's by a median 1.9%, and by at most 17%.", "adhesion": "Works of adhesion missed our lab check, on 12 similar pairs, nearly all with Cu. Clean cells at 0 K differed from the measurements, most of which were made hot, by 99% of their size on average (10 too high).", "our_tests_of_these_stacks": "In 12 stacks, longer leads with refined k-points moved the resistance by under 4%, but by 9% through graphene. In eight, denser k-points moved the work by under 1%. The structure is far less sure. Nearly tied forms have differed twofold in resistance. In ten such joins a repeat of 1.6 to 2 times the area, with nearly the same amount, changed the resistance by a median 11% and by up to 33%. It changed the work by a median 11% and by up to 43%, except that the weakest join's doubled. Those changes include any misses of the searches. In 12 drawn at random, a search of twice the effort from another seed ended over 0.01 J/m² lower twice and higher twice, by up to 0.09 J/m² (about 4% of a typical work). ", "limits": "A join with foreign atoms is in the lowest form that was found with the conductors' faces free to rearrange, and not as a process would leave it. Leads of one conductor are aligned or twinned, so their clean join has no ordinary grain boundary and little or no resistance, whereas two conductors' has its own. The repeat is too small for wide islands. Semilocal functionals can make an oxide or a halide conduct too well."}, "layers_in_r²SCAN": {"lower Mo": {"crystal": "bcc", "surface_cells": 8, "principal_strains_in_the_plane_percent": [0.0, 0.0], "strain_along_the_normal_percent": 0.0}, "O": {"atoms": {"O": 31}, "atoms_per_nm2": 55.2, "range_of_their_heights_A": 7.64}, "upper Mo": {"crystal": "bcc", "surface_cells": 8, "principal_strains_in_the_plane_percent": [0.0, 0.0], "strain_along_the_normal_percent": 0.0, "least_angle_between_its_closest_rows_and_those_of_the_crystal_below_deg": 0}, "the_conductor's_atoms_at_the_join_beyond_two_perfect_faces": 9}, "resistance": {"by_method": {"r²SCAN": {"specific_resistance_fOhm_m2": 16.9, "conductance_per_fOhm_m2": 0.0564, "perfect_crystal's_ballistic_conductance_per_fOhm_m2": 1.16, "percent_of_channels_reflected": 95.1, "specific_resistance_by_spin_fOhm_m2": {"up": 22.0, "down": 68.9}, "change_in_the_resistance_on_every_other_k_point_percent": -0.1}, "PBEsol": {"specific_resistance_fOhm_m2": 9.7, "conductance_per_fOhm_m2": 0.09489, "perfect_crystal's_ballistic_conductance_per_fOhm_m2": 1.19, "percent_of_channels_reflected": 92.1, "specific_resistance_by_spin_fOhm_m2": {"up": 17.0, "down": 22.3}, "change_in_the_resistance_on_every_other_k_point_percent": -0.7}, "LDA": {"specific_resistance_fOhm_m2": 8.81, "conductance_per_fOhm_m2": 0.1038, "perfect_crystal's_ballistic_conductance_per_fOhm_m2": 1.21, "percent_of_channels_reflected": 91.4, "specific_resistance_by_spin_fOhm_m2": {"up": 16.5, "down": 19.1}, "change_in_the_resistance_on_every_other_k_point_percent": 0.4}}, "range_across_methods_as_percent_of_their_mean": 68.4, "what_it_adds_to_a_via_of_10_by_10_nm_in_r²SCAN_ohm": 169, "spin": "r²SCAN's resistance is with spin, and with moments of up to 1.3 μB at or near the join. Without spin the same structure has 9.32 fΩ m² (45% less). PBEsol and LDA kept moments too, so the value without spin needn't be the truer one.", "r²SCAN_without_spin": {"specific_resistance_fOhm_m2": 9.32, "conductance_per_fOhm_m2": 0.09818, "perfect_crystal's_ballistic_conductance_per_fOhm_m2": 1.16, "percent_of_channels_reflected": 91.5, "change_in_the_resistance_on_every_other_k_point_percent": 3.1}}, "adhesion": {"the weakest cut": {"work_of_separation_J_m2": {"r²SCAN": 1.4, "PBEsol": 1.1, "RPBE": 0.48}, "O_atoms_on_each_half": {"lower": 23, "upper": 8}, "outer_layers_of_each_relaxed_half_ending_at_its_face": {"lower": "3 Mo / 8 O + 3 Mo (over 1.4 Å) / 2 O", "upper": "8 Mo / 8 Mo / 8 O"}, "work_functions_of_the_parted_faces_in_r²SCAN_eV": {"lower half": 6.22, "upper half": 6.71}}}, "other_low_forms": [{"r²SCAN_energy_over_the_given_form_J_m2": 0.238, "the_conductor's_atoms_at_the_join_beyond_two_perfect_faces": 8, "r²SCAN_specific_resistance_fOhm_m2": 23.6}, {"r²SCAN_energy_over_the_given_form_J_m2": 0.272, "r²SCAN_specific_resistance_fOhm_m2": 21.1}], "bonds_and_charges_in_r²SCAN": {"O": {"its_atoms": {"O": {"atoms": 31, "mean_bader_charge_e": -1.1, "mean_hirshfeld_moment_muB": 0.01}}, "their_neighbours": {"O-O": {"shortest_A": 2.51}, "O-Mo": {"shortest_A": 1.77, "within_2.53_A": {"for_each_atom": 3.3, "mean_A": 2.07}}}, "the_leads'_atoms_within_its_range_of_heights": {"Mo": {"atoms": 9, "mean_bader_charge_e": 2.32, "mean_hirshfeld_moment_muB": 0.29}}, "the_leads'_atoms_that_it_touches_beyond_that_range": {"Mo": {"atoms": 16, "mean_bader_charge_e": 0.79, "mean_hirshfeld_moment_muB": 0.01}}}, "the leads' deeper relaxed planes": {"lower Mo": {"Mo": {"atoms": 16, "mean_bader_charge_e": 0.03, "mean_hirshfeld_moment_muB": 0.0}}, "upper Mo": {"Mo": {"atoms": 16, "mean_bader_charge_e": 0.03, "mean_hirshfeld_moment_muB": 0.0}}}, "net_bader_charge_e_per_nm2": {"O": -60.7}}, "notes": ["From the bottom up, the repeat's layers of atoms around the O are 8 Mo / 8 Mo / 8 O / 3 Mo / 7 O / 3 Mo / 8 O + 1 Mo (over 0.8 Å) / 2 Mo / 8 O / 8 Mo / 8 Mo, with 2.2, 1.3, 1.5, 1.0, 1.1, 1.3, 1.0, 1.5, 1.3 and 2.2 Å between their mean heights. One plane there is crossed by no bond of under 3.14 Å between the leads' atoms.", "On parting, 1 Mo of the leads moved by over 1 Å (up to 1.8), and the work includes whatever that rebuilding gains.", "The largest moment between the leads is 1.3 μB in r²SCAN, 0.9 μB in PBEsol and 0.7 μB in LDA.", "r²SCAN found moments of up to 1.3 μB in the stack and 0.5 μB in the lower half, counting the slab's far faces.", "PBEsol found moments of up to 0.8 μB in the stack, counting the slab's far faces.", "RPBE found moments of up to 1.1 μB in the stack, counting the slab's far faces."], "structure": {"about": "The relaxed slab. Its first 16 atoms and its next 16 are perfect crystal, which the lower and the upper lead continue.", "cell_A": [[7.7178, 0.0, 0.0], [2.5726, 7.2764, 0.0], [0.0, 0.0, 42.0]], "atoms_A": [["Mo", 5.145, 3.638, 8.728], ["Mo", 5.145, 6.367, 8.728], ["Mo", 2.573, 1.819, 8.728], ["Mo", 2.573, 4.548, 8.728], ["Mo", 0.0, 0.0, 8.728], ["Mo", 7.718, 2.729, 8.728], ["Mo", 7.718, 5.457, 8.728], ["Mo", 5.145, 0.91, 8.728], ["Mo", 6.432, 4.548, 6.5], ["Mo", 3.859, 0.0, 6.5], ["Mo", 3.859, 2.729, 6.5], ["Mo", 3.859, 5.457, 6.5], ["Mo", 1.286, 0.91, 6.5], ["Mo", 1.286, 3.638, 6.5], ["Mo", 9.004, 6.367, 6.5], ["Mo", 6.432, 1.819, 6.5], ["Mo", 2.455, 1.993, 32.196], ["Mo", 5.028, 6.541, 32.196], ["Mo", 5.028, 3.812, 32.196], ["Mo", 5.028, 1.084, 32.196], ["Mo", 7.6, 5.632, 32.196], ["Mo", 7.6, 2.903, 32.196], ["Mo", 7.6, 0.174, 32.196], ["Mo", 2.455, 4.722, 32.196], ["Mo", 3.741, 2.903, 34.424], ["Mo", 3.741, 0.174, 34.424], ["Mo", 6.314, 4.722, 34.424], ["Mo", 6.314, 1.993, 34.424], ["Mo", 8.887, 6.541, 34.424], ["Mo", 8.887, 3.812, 34.424], ["Mo", 1.169, 1.084, 34.424], ["Mo", 3.741, 5.632, 34.424], ["Mo", 1.2, 1.037, 15.374], ["Mo", 8.927, 3.76, 15.457], ["Mo", 8.906, 6.489, 15.334], ["Mo", 6.344, 1.935, 15.458], ["Mo", 6.349, 4.669, 15.483], ["Mo", 3.748, 0.113, 15.469], ["Mo", 3.782, 2.865, 15.334], ["Mo", 3.792, 5.602, 15.469], ["Mo", 2.549, 1.842, 13.18], ["Mo", 2.552, 4.579, 13.182], ["Mo", 7.704, 0.03, 13.179], ["Mo", 7.697, 2.759, 13.2], ["Mo", 7.693, 5.485, 13.202], ["Mo", 5.122, 0.94, 13.183], ["Mo", 5.128, 3.67, 13.202], ["Mo", 5.132, 6.384, 13.205], ["Mo", 3.861, 2.729, 10.943], ["Mo", 3.858, 5.456, 10.952], ["Mo", 1.288, 0.907, 10.95], ["Mo", 1.283, 3.639, 10.958], ["Mo", 9.003, 6.365, 10.944], ["Mo", 6.43, 1.822, 10.957], ["Mo", 6.432, 4.547, 10.947], ["Mo", 3.859, 0.0, 10.952], ["Mo", 8.937, 6.42, 25.501], ["Mo", 8.973, 3.696, 25.523], ["Mo", 1.224, 0.999, 25.517], ["Mo", 3.893, 5.523, 25.523], ["Mo", 3.838, 2.827, 25.507], ["Mo", 6.362, 7.263, 25.525], ["Mo", 6.4, 4.602, 25.431], ["Mo", 6.36, 1.852, 25.506], ["Mo", 7.624, 0.142, 27.74], ["Mo", 2.471, 4.691, 27.711], ["Mo", 2.482, 1.96, 27.745], ["Mo", 5.05, 6.512, 27.751], ["Mo", 5.053, 3.788, 27.744], ["Mo", 5.053, 1.06, 27.712], ["Mo", 7.617, 5.604, 27.742], ["Mo", 7.618, 2.883, 27.688], ["Mo", 1.165, 1.089, 29.958], ["Mo", 3.742, 5.633, 29.982], ["Mo", 3.742, 2.902, 29.965], ["Mo", 3.739, 0.172, 29.984], ["Mo", 6.321, 4.711, 29.97], ["Mo", 6.314, 1.991, 29.978], ["Mo", 8.888, 6.541, 29.966], ["Mo", 8.886, 3.811, 29.975], ["O", 4.66, 1.635, 19.163], ["O", 2.902, 1.44, 16.849], ["O", 4.637, 7.086, 19.229], ["O", 3.8, 0.097, 21.394], ["O", 4.66, 4.326, 19.342], ["Mo", 3.016, 1.334, 22.668], ["O", 6.391, 4.603, 21.59], ["O", 2.068, 2.564, 19.077], ["O", 2.052, 5.245, 19.166], ["O", 5.362, 3.188, 16.74], ["O", 3.787, 5.546, 21.395], ["O", 9.145, 6.726, 21.586], ["O", 2.92, 4.106, 16.708], ["O", 8.885, 3.798, 21.366], ["O", 1.123, 1.14, 22.148], ["Mo", 3.834, 2.945, 18.247], ["O", 2.323, 5.354, 24.125], ["O", 7.232, 6.143, 19.342], ["O", 4.69, 7.03, 24.102], ["O", 5.449, 0.436, 16.709], ["O", 8.074, 5.104, 16.74], ["O", 4.51, 1.434, 24.15], ["O", 7.266, 0.577, 24.247], ["O", 2.19, 2.446, 24.256], ["Mo", 2.89, 4.004, 20.292], ["O", 7.305, 3.317, 24.009], ["O", 7.184, 0.725, 19.077], ["Mo", 2.882, 6.704, 22.651], ["O", 4.757, 4.205, 24.297], ["O", 2.821, 6.839, 16.851], ["Mo", 1.186, 1.052, 18.241], ["Mo", 5.523, 5.835, 20.363], ["O", 7.325, 6.017, 24.296], ["O", 8.037, 2.28, 16.735], ["O", 6.317, 1.982, 21.366], ["O", 3.469, 2.713, 21.585], ["O", 5.424, 5.974, 16.659], ["Mo", 7.38, 3.204, 22.088], ["Mo", 8.812, 6.461, 18.249], ["Mo", 5.545, 0.434, 20.287]]}, "run_times": ["r²SCAN relaxation of a bulk crystal, in our DFT code (1 atoms): 4 s on 8 vCPUs (AMD EPYC).", "r²SCAN relaxation of the bulk crystals on their common plane lattice, in our DFT code (1 atoms): 11 s on 8 vCPUs (AMD EPYC).", "search for the stack's forms with the learned potentials PET-MAD-XS and PET-MAD, 10 runs (120 to 122 atoms): 1,534 to 4,287 s each on 16 vCPUs (AMD EPYC, Intel Xeon).", "r²SCAN relaxation of the stack, in our DFT code, 14 runs (119 to 123 atoms): 47 to 147 s each on one H200.", "r²SCAN single point of a strained bulk crystal, in our DFT code (1 atoms): 11 s on 8 vCPUs (AMD EPYC).", "r²SCAN relaxation of the stack, in our DFT code (119 atoms): 56 s on one H100.", "r²SCAN single point, in our DFT code, 2 runs (119 to 120 atoms): 197 to 211 s each on one H100.", "r²SCAN single point, in our DFT code, 7 runs (48 to 120 atoms): 30 to 187 s each on one H200.", "search for the weakest cut with the learned potentials PET-MAD-XS and PET-MAD, 2 runs (120 atoms): 498 to 581 s each on 16 vCPUs (Intel Xeon).", "r²SCAN relaxation of one of the parted halves, in our DFT code, 12 runs (45 to 75 atoms): 9 to 33 s each on one H200.", "r²SCAN relaxation of one of the parted halves, in our DFT code (45 atoms): 9 s on one H100.", "PBEsol relaxation of a bulk crystal, in our DFT code (1 atoms): 7 s on 8 vCPUs (AMD EPYC).", "PBEsol single point, in our DFT code, 3 runs (48 to 120 atoms): 16 to 29 s each on one H200.", "RPBE relaxation of a bulk crystal, in our DFT code (1 atoms): 6 s on 8 vCPUs (AMD EPYC).", "RPBE single point, in our DFT code, 3 runs (48 to 120 atoms): 24 to 29 s each on one H200.", "r²SCAN transmission in our DFT code, 3 runs (199 to 200 atoms): 201 to 220 s each on one H200.", "PBEsol transmission in our DFT code (200 atoms): 193 s on one H100.", "LDA transmission in our DFT code (200 atoms): 183 s on one H200.", "r²SCAN transmission in our DFT code (200 atoms): 102 s on one H100."]}